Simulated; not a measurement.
{"material": "amorphous As₉Se₉₁", "family": "selector and phase-change alloys", "design": {"base": "Se", "second": "As", "second_percent": 9, "third": null, "third_percent": 0, "fourth": null, "fourth_percent": 0}, "nominal_atomic_percent": {"As": 9.0, "Se": 91.0}, "method": "A learned potential (a NEP) cooled 6 melts of about 100 atoms (starting temperature 1200 K) at 0.7 K/ps, under 0.3 GPa, and another, PET-MAD, annealed them. r²SCAN+rVV10 then relaxed each glass's atoms and volume at 0 K. The melts were cooled under a load, which was chosen to bring six trial glasses near their measured densities. So fast a quench leaves more disorder than a real glass has, and the composition may really crystallise or unmix. VASP then calculated the cells in r²SCAN+rVV10 at one k-point, without spin. A cell counts as relaxed if no force is over 0.15 eV/Å. A learned potential proposes how the ions follow a strain or a field, and directions in which it slides are pinned. That can leave one cell's modulus a fifth too high. The moduli are Voigt's averages, an upper bound. Neighbours are counted within 0.4 Å of the sum of their covalent radii but not across four-membered rings, and their means are over the atoms. The mean bond length averages each kind of bond's median. The formation energy is from the elements' crystals and molecules, whose runs had their own cutoff and k-meshes, with no correction. The electrons' responses are plain r²SCAN's. The spectrum is of independent electrons on a finer mesh, with the empty bands raised by HSE06's shift. Tauc's line is fitted where α is 100,000 to 400,000 per cm. The index is at 1550 nm, from that spectrum alone. The index leaves out the defects' absorption, below the Tauc gap or under 0.25 eV in r²SCAN. A nearly gapless cell's index can be a fifth from the others'.", "check_against_measurements": {"summary": "Against measurements on chalcogenide films and glasses, this method's mean error, and its root-mean-square error in a change, were: density 3% low and 4% (32 cases, and 1 with no value); Young's modulus 14% low and 20% (32 cases); index 7% high and 11% (18 cases); dielectric constant κ 4% high and 24% (8 cases, and 2 with no value); Tauc gap 22% low and 29% (27 cases). Over amorphous materials of all sorts, they were 1% high and 2% for 50 bond lengths, and 1% high and 13% for 53 coordination numbers. Between like materials the Tauc gap did no better than predicting no change. There were too few cases to judge dielectric constant κ. No formation energy or thermal conductivity was compared.", "properties": {"density": {"bar": "met", "least_change_taken_as_resolved": "10%"}, "Young's modulus": {"bar": "missed, with an error in a change of 20%, against a bar of 13% and 44% for predicting no change", "least_change_taken_as_resolved": "22%"}, "refractive index": {"bar": "missed, with an error in a change of 11%, against a bar of 3.5% and 22% for predicting no change", "least_change_taken_as_resolved": "13%"}, "mean bond length": {"bar": "missed, with an error in a change of 2.7% among films, against a bar of 2% and 22% for predicting no change", "least_change_taken_as_resolved": "4%"}, "mean coordination number": {"bar": "missed, with an error in a change of 13% (15% among films), against a bar of 10% and 69% for predicting no change", "least_change_taken_as_resolved": "17%"}}, "failed": {"Tauc gap, between like materials": "an error in a change of 29%, against a bar of 9% and 24% for predicting no change"}}, "remarks": ["Tauc's line is fitted to the cells' mean r²SCAN spectrum of independent electrons, raised by that much, where α is 100,000 to 400,000 cm⁻¹."], "density_g_per_cm3": {"mean": 4.245, "standard_error": 0.012, "cells": 6}, "youngs_modulus_gpa": {"mean": 12.336, "standard_error": 0.322, "cells": 5}, "refractive_index": {"mean": 2.638, "standard_error": 0.021, "cells": 4}, "static_dielectric_constant": {"mean": 8.407, "standard_error": 0.306, "cells": 4}, "tauc_gap_ev": {"mean": 1.556, "standard_error": 0.052, "cells": 4}, "mean_coordination": {"mean": 2.096, "standard_error": 0.005, "cells": 6}, "mean_bond_length_angstrom": {"mean": 2.375, "standard_error": 0.001, "cells": 6}, "formation_energy_ev_per_atom": {"mean": 0.062, "standard_error": 0.004, "cells": 6}, "reuss_lower_bound_on_youngs_modulus_gpa": 11.339, "neighbours": {"As": {"As": {"number": 0.037, "median_distance_angstrom": 2.683}, "Se": {"number": 3.019, "median_distance_angstrom": 2.427}}, "Se": {"As": {"number": 0.297, "median_distance_angstrom": 2.427}, "Se": {"number": 1.705, "median_distance_angstrom": 2.356}}}, "spectrum": {"note": "Near and below the gap it includes the defect states that so fast a quench leaves.", "photon_energy_ev": [0.6, 1.1, 1.6, 2.1, 2.6, 3.1, 3.6, 4.1, 4.6], "epsilon_2": [0.0, 0.0, 0.009, 1.789, 4.85, 6.998, 8.043, 8.348, 7.858]}, "notes_on_the_results": {"remarks": ["Cell 1 gave no elastic constants. They came out unstable, which this method's noise can cause.", "HSE06's highest filled and lowest empty levels at Γ, which may be a defect's, lie 2.03, 1.73, 1.70, 1.86 eV apart in the cells. It puts the six levels on each side of the gap 0.61 eV further apart, on average, than r²SCAN does.", "The cells' own indices are 2.580, 2.643, 2.679, 2.649, and those cells' mean density is 4.235 g/cm³."]}, "run_times": ["melt and quench on a learned NEP in LAMMPS, and an anneal on PET-MAD-S 1.6, 6 runs (97 to 104 atoms): 795 to 1,091 s each on 4 vCPUs (AMD EPYC, Intel Xeon).", "r²SCAN+rVV10 relaxation in VASP, 6 runs (97 to 104 atoms): 626 to 3,206 s each on 16 vCPUs (AMD EPYC, Intel Xeon).", "r²SCAN response to a field in VASP, 4 runs (98 to 104 atoms): 1,360 to 2,953 s each on 16 vCPUs (AMD EPYC, Intel Xeon).", "r²SCAN+rVV10 force constants in VASP, 4 runs (98 to 104 atoms): 493 to 861 s each on 16 vCPUs (AMD EPYC, Intel Xeon).", "r²SCAN+rVV10 elastic constants in VASP, with no result: 1,442 s on 16 vCPUs (AMD EPYC).", "HSE06 levels in VASP, 4 runs (98 to 104 atoms): 218 to 396 s each on 16 vCPUs (AMD EPYC).", "r²SCAN optical spectrum in VASP, 4 runs (98 to 104 atoms): 416 to 810 s each on 16 vCPUs (AMD EPYC, Intel Xeon).", "r²SCAN+rVV10 elastic constants in VASP, 5 runs (97 to 103 atoms): 1,001 to 1,856 s each on 16 vCPUs (AMD EPYC)."]}